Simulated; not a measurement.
{"formula": "TlFe2Se2", "space_group": "Cmcm", "property": "orbital make-up of the electronic states", "method": {"name": "r²SCAN, with Löwdin's projections of the states", "program": "our DFT code", "known_error": "In our tests on 61 crystals, our DFT code and VASP agreed within 0.05 eV on a centre and 1 point on a share nine times in ten, but another choice of orbitals often changes a share by 10 to 60% of itself, and typically moves a centre by 0.1 eV, or by 0.3 for an early metal's d and 0.7 for a metal's p."}, "notes": ["Our DFT code projects the states on free atoms' orbitals, made orthogonal by Löwdin's method, and our own script averages over energy, so counts and shares are approximate.", "A shell's centre is the mean energy of the middle 80% of its filled states, over all its element's atoms, and its marks are the means around their 10% and 90% points. Its count includes its share of the bonds, so a formally empty shell has one too.", "Energies are from the valence-band top, and states are counted down to −12 eV, or −17 for Tl 6s, Tl 6p and Se 4p. A shell may have gaps between its marks, so its centre is a mean and needn't be a level. Weight in a distant band can pull a mark far out, and the centre too.", "The shares of the highest filled and the lowest empty state are means over any states that are degenerate with them. Those within 0.3 eV can differ, since a flatter band nearby can outweigh that state.", "The rest of the states lies in shells that aren't named, such as most elements' outer s, or in no orbital, as between the atoms. Most metals' empty p shells aren't projected on, so their neighbours' counts and shares take in part of that weight.", "These states are calculated without spin–orbit coupling, which would split Se 4p and Tl 6p, and could mix or swap the make-up of the band edges.", "The remaining notes are on the crystal's structure and ground state.", "The ground state's band edges weren't searched for again with spin–orbit coupling, so its gap with that may be too wide. The ground state's two gaps alone don't show whether spin–orbit coupling has inverted the bands.", "In square sheets of Fe in tetrahedra, r²SCAN gives moments that are too large, and often a gap. Real crystals with such sheets are mostly metals, with smaller moments or, as in FeSe and LiFeAs, no magnetic order.", "r²SCAN can choose the wrong magnetic order, or give one to a crystal that really has none.", "r²SCAN puts the magnetic metals Cr, Fe and Co too low in energy beside many of their compounds, so this crystal's energy above the hull may be too high."], "caution": "The crystal's structure or ground state is in some doubt; see the notes after the results.", "values": {"filled_shells": {"Tl 6s": {"electrons_per_atom": 1.9, "centre_eV": -6.05, "lower_mark_eV": -7.7, "upper_mark_eV": -3.3}, "Tl 6p": {"electrons_per_atom": 1.0, "centre_eV": null, "lower_mark_eV": null, "upper_mark_eV": -1.4}, "Fe 3d": {"electrons_per_atom": 6.6, "centre_eV": -3.12, "lower_mark_eV": -5.2, "upper_mark_eV": -1.0}, "Se 4p": {"electrons_per_atom": 4.7, "centre_eV": -4.29, "lower_mark_eV": -6.5, "upper_mark_eV": -1.7}}, "shares_within_0.3_eV_of_the_valence_band_top_percent": {"Fe 3d": 90, "Se 4p": 3, "Tl 6p": 1, "the rest": 6}, "shares_within_0.3_eV_of_the_conduction_band_bottom_percent": {"Fe 3d": 67, "Tl 6p": 14, "Se 4p": 8, "Tl 6s": 1, "the rest": 10}, "shares_of_the_highest_filled_state_percent": {"Fe 3d": 89, "Se 4p": 5, "Tl 6p": 1, "the rest": 4}, "shares_of_the_lowest_empty_state_percent": {"Fe 3d": 77, "Tl 6p": 9, "Se 4p": 4, "the rest": 11}}, "structure": {"cell": {"a": 5.534, "b": 14.499, "c": 5.436}, "sites": [["Tl", "4c", 0, 0.2464, 0.25], ["Fe", "8e", 0.2264, 0, 0], ["Se", "4c", 0, 0.5989, 0.25], ["Se", "4c", 0, 0.8839, 0.25]], "relaxed_in": "r²SCAN", "starting_structure": "a calculated one from the Materials Project"}, "ground_state": {"method": "r²SCAN", "program": "our DFT code", "energy_above_hull_meV_per_atom": 26, "magnetic_order": "antiferromagnetic", "kind_of_order_is_decided_in_this_method": false}, "notes_on_the_results": {"notes": ["Part of Tl 6p lies far down, among the s bands, which pull its lower mark down to −14.5 eV, and can pull its centre too, which comes out at −5.98 eV, so neither is given as a value.", "The remaining notes are on the crystal's structure and ground state.", "The crystal's relaxation began in space group I4/mmm with 5 atoms in the primitive cell, and didn't keep that symmetry.", "The magnetic order is undecided, since the states that were compared may fill their orbitals differently."]}, "run_times": {"this_property": ["Our DFT code, r²SCAN single point with density of states (20 atoms, 72 k-points, 480-point k-mesh for the density of states, spin-polarised): 3.6 min on 16 vCPUs (AMD EPYC)."]}}